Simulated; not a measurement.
{"material": "Zr(0001) on W₂C(101) (ζ-Fe₂N structure)", "family": "metal films on ceramics with which they would react", "design": {"metal": "Zr(0001)", "substrate": "W2C(101)"}, "interface": "Zr(0001) on W₂C(101) (ζ-Fe₂N structure)", "metal_structure": "hcp", "model": "A clean film on a clean face, at 0 K. It is strained to a common cell with at least six of its atoms to a layer, and never to a smaller one or a multiple of that, even where the two lattices match, so it usually meets the face at many different sites. The work of adhesion is the work to part them, or twice the metal's surface energy if that is less. The contact angle follows from it by the Young–Dupré equation.", "method": "r²SCAN+rVV10 with PAW at 450 eV, in the DFT code. The learned potential PET-MAD searched for the face's reconstruction and the film's placing, and DFT relaxed the lowest that it found, with the ceramic's lower half held and the film's outer layers rigid. There is no dipole correction. Each material's crystal and surface energy, and an insulator's band edges, were calculated once beforehand, and aren't among this design's timed runs.", "check_against_measurements": {"summary": "This method failed its check. On 45 pairs that would react, changes in the work of adhesion were 1.3 J/m² from those of liquid drops, mostly read at second hand, where 0.45 was allowed and predicting none gives 0.94. Under half of the large changes had the right sign. The drops' works were divided by 0.78, for temperature. A real drop lies on the products of its reaction, while this film lies on the unreacted crystal. The angle was not scored, and the height and any barrier are unchecked.", "properties": {}}, "known_limit": "The work to part is the strained film's, while the metal's surface energy is the unstrained one. The contact angle, the cap on the work of adhesion and any interface energy therefore mix the two, and may be biased where the strain changes the film's area by over 5%, as it does in this cell. The size of that bias wasn't calculated.", "warnings": ["To fit the cell, the film is strained by over 7% in one direction, far more than a thick film would hold. The work to part is that strained film's, while the metal's surface energy, which sets the contact angle and caps the work of adhesion, is the unstrained one."], "caution": "Some of these results are doubtful; see the notes after them.", "work_of_adhesion_J_per_m2": 3.9, "work_to_part_J_per_m2": 4.82, "work_to_part_before_sides_relax_J_per_m2": 6.27, "work_to_part_by_PET_MAD_J_per_m2": 4.61, "given_back_as_sides_relax_J_per_m2": {"film": 0.89, "ceramic": 0.56}, "contact_angle_degrees": 0, "metal_surface_energy_J_per_m2": 1.95, "ceramic_surface_energy_mean_of_both_faces_J_per_m2": 3.32, "first_layer_above_highest_ceramic_atom_angstrom": 1.86, "first_layer_to_nearest_ceramic_atom": {"Zr–W": {"least_angstrom": 2.79, "mean_angstrom": 2.89, "film_atoms": 10, "film_atoms_near_the_least": 10, "near_means_within_angstrom": 0.35}, "Zr–C": {"least_angstrom": 2.27, "mean_angstrom": 2.82, "film_atoms": 10, "film_atoms_near_the_least": 6, "near_means_within_angstrom": 0.35}}, "in_the_top_angstrom_of_a_cell_of_the_bare_face": "2 C and 4 W", "area_angstrom2": 85.1, "film_principal_strains": [0.0341, -0.0916], "angle_as_laid_between_film_shortest_in_plane_bond_and_face_shortest_repeat_degrees": 0.0, "k_mesh": [4, 2, 1], "crystals": ["W₂C is indexed in Pbcn, with a = 4.710 Å, b = 6.064 Å, c = 5.195 Å, as DFT relaxed it. It started from the Materials Project's entry mp-2034, which PET-MAD relaxed first."], "structure_relaxed_by_PET_MAD": {"cell_angstrom": [[0.0, 6.064, 0.0], [-14.025, 0.0, 0.0], [0.0, 0.0, 30.199]], "elements": ["W", "W", "W", "W", "C", "C", "C", "C", "W", "W", "W", "W", "W", "W", "W", "W", "C", "C", "C", "C", "W", "W", "W", "W", "W", "W", "W", "W", "C", "C", "C", "C", "W", "W", "W", "W", "W", "W", "W", "W", "C", "C", "C", "C", "W", "W", "W", "W", "W", "W", "W", "W", "C", "C", "C", "C", "W", "W", "W", "W", "W", "W", "W", "W", "C", "C", "C", "C", "W", "W", "W", "W", "Zr", "Zr", "Zr", "Zr", "Zr", "Zr", "Zr", "Zr", "Zr", "Zr", "Zr", "Zr", "Zr", "Zr", "Zr", "Zr", "Zr", "Zr", "Zr", "Zr", "Zr", "Zr", "Zr", "Zr", "Zr", "Zr", "Zr", "Zr", "Zr", "Zr", "Zr", "Zr", "Zr", "Zr", "Zr", "Zr", "Zr", "Zr", "Zr", "Zr"], "positions_angstrom": [[-6.372, 2.267, 5.741], [-13.385, 2.267, 5.741], [-6.339, 5.299, 5.764], [-13.352, 5.299, 5.764], [-1.356, 5.298, 5.712], [-8.369, 5.298, 5.712], [-4.879, 3.778, 5.5], [-11.891, 3.778, 5.5], [-3.344, 5.158, 6.175], [-10.357, 5.158, 6.175], [-3.362, 2.391, 6.168], [-10.374, 2.391, 6.168], [-1.201, 3.766, 7.194], [-8.213, 3.766, 7.194], [-1.197, 0.742, 7.227], [-8.21, 0.742, 7.227], [-3.292, 0.749, 7.456], [-10.305, 0.749, 7.456], [-8.389, 2.243, 5.686], [-1.377, 2.243, 5.686], [-5.376, 0.762, 7.699], [-12.389, 0.762, 7.699], [-5.358, 3.75, 7.8], [-12.371, 3.75, 7.8], [-3.115, 2.262, 8.934], [-10.128, 2.262, 8.934], [-3.112, 5.309, 8.939], [-10.125, 5.309, 8.939], [-1.658, 3.768, 9.224], [-8.67, 3.768, 9.224], [-5.175, 5.33, 9.216], [-12.188, 5.33, 9.216], [-0.227, 5.319, 9.477], [-7.24, 5.319, 9.477], [-0.185, 2.287, 9.523], [-7.198, 2.287, 9.523], [-5.038, 3.75, 10.623], [-12.079, 3.763, 10.685], [-4.998, 0.738, 10.714], [-12.021, 0.735, 10.745], [-0.083, 0.733, 10.981], [-7.107, 0.734, 10.939], [-3.575, 2.283, 11.004], [-10.623, 2.292, 11.032], [-2.169, 0.737, 11.253], [-9.207, 0.748, 11.245], [-2.1, 3.768, 11.286], [-9.15, 3.773, 11.276], [-7.0, 2.301, 12.338], [-14.001, 2.289, 12.428], [-6.949, 5.31, 12.43], [-13.952, 5.328, 12.519], [-2.017, 5.308, 12.765], [-9.038, 5.309, 12.731], [-5.507, 3.776, 12.64], [-12.539, 3.781, 12.785], [-4.112, 5.33, 12.948], [-11.128, 5.338, 13.026], [-4.037, 2.285, 13.064], [-11.047, 2.317, 13.134], [-1.914, 3.742, 14.155], [-8.822, 3.759, 14.15], [-1.934, 0.769, 14.207], [-8.848, 0.764, 14.16], [-0.457, 2.274, 14.522], [-7.422, 2.275, 14.438], [-3.952, 0.725, 14.522], [-10.915, 0.725, 14.543], [-6.006, 0.738, 14.499], [-13.004, 0.785, 14.708], [-5.93, 3.737, 14.662], [-13.042, 3.785, 14.831], [-12.676, 9.636, 17.603], [-12.71, 6.57, 17.52], [-15.165, 5.203, 16.611], [-15.116, 8.251, 16.726], [-18.047, 5.249, 16.177], [-21.41, 5.274, 16.563], [-18.064, 8.286, 16.265], [-21.396, 8.264, 16.707], [-10.462, 5.169, 16.135], [-10.457, 8.233, 16.257], [-11.212, 11.103, 19.66], [-11.178, 8.045, 19.65], [-14.284, 5.155, 19.65], [-14.223, 8.17, 19.717], [-16.998, 6.683, 19.16], [-19.741, 5.046, 19.324], [-16.988, 9.712, 19.233], [-19.736, 8.071, 19.426], [-22.567, 6.596, 19.241], [-22.607, 9.652, 19.216], [-12.752, 9.714, 22.13], [-12.752, 6.682, 22.13], [-15.557, 4.862, 22.13], [-15.557, 7.895, 22.13], [-18.362, 6.075, 22.13], [-21.167, 4.256, 22.13], [-18.362, 9.108, 22.13], [-21.167, 7.288, 22.13], [-9.947, 5.469, 22.13], [-9.947, 8.501, 22.13], [-10.882, 9.916, 24.699], [-10.882, 6.884, 24.699], [-13.687, 5.065, 24.699], [-13.687, 8.097, 24.699], [-16.492, 6.278, 24.699], [-19.297, 4.458, 24.699], [-16.492, 9.31, 24.699], [-19.297, 7.49, 24.699], [-22.102, 5.671, 24.699], [-22.102, 8.703, 24.699]]}, "structure_relaxed_by_DFT": {"cell_angstrom": [[0.0, 6.064, 0.0], [-14.025, 0.0, 0.0], [0.0, 0.0, 30.199]], "elements": ["W", "W", "W", "W", "C", "C", "C", "C", "W", "W", "W", "W", "W", "W", "W", "W", "C", "C", "C", "C", "W", "W", "W", "W", "W", "W", "W", "W", "C", "C", "C", "C", "W", "W", "W", "W", "W", "W", "W", "W", "C", "C", "C", "C", "W", "W", "W", "W", "W", "W", "W", "W", "C", "C", "C", "C", "W", "W", "W", "W", "W", "W", "W", "W", "C", "C", "C", "C", "W", "W", "W", "W", "Zr", "Zr", "Zr", "Zr", "Zr", "Zr", "Zr", "Zr", "Zr", "Zr", "Zr", "Zr", "Zr", "Zr", "Zr", "Zr", "Zr", "Zr", "Zr", "Zr", "Zr", "Zr", "Zr", "Zr", "Zr", "Zr", "Zr", "Zr", "Zr", "Zr", "Zr", "Zr", "Zr", "Zr", "Zr", "Zr", "Zr", "Zr", "Zr", "Zr"], "positions_angstrom": [[-6.372, 2.267, 5.741], [-13.385, 2.267, 5.741], [-6.339, 5.299, 5.764], [-13.352, 5.299, 5.764], [-1.356, 5.298, 5.712], [-8.369, 5.298, 5.712], [-4.879, 3.778, 5.5], [-11.891, 3.778, 5.5], [-3.344, 5.158, 6.175], [-10.357, 5.158, 6.175], [-3.362, 2.391, 6.168], [-10.374, 2.391, 6.168], [-1.201, 3.766, 7.194], [-8.213, 3.766, 7.194], [-1.197, 0.742, 7.227], [-8.21, 0.742, 7.227], [-3.292, 0.749, 7.456], [-10.305, 0.749, 7.456], [-8.389, 2.243, 5.686], [-1.377, 2.243, 5.686], [-5.376, 0.762, 7.699], [-12.389, 0.762, 7.699], [-5.358, 3.75, 7.8], [-12.371, 3.75, 7.8], [-3.115, 2.262, 8.934], [-10.128, 2.262, 8.934], [-3.112, 5.309, 8.939], [-10.125, 5.309, 8.939], [-1.658, 3.768, 9.224], [-8.67, 3.768, 9.224], [-5.175, 5.33, 9.216], [-12.188, 5.33, 9.216], [-0.227, 5.319, 9.477], [-7.24, 5.319, 9.477], [-0.185, 2.287, 9.523], [-7.198, 2.287, 9.523], [-5.011, 3.75, 10.616], [-12.049, 3.763, 10.687], [-4.995, 0.735, 10.72], [-12.001, 0.74, 10.746], [-0.066, 0.741, 10.971], [-7.093, 0.74, 10.927], [-3.561, 2.277, 11.001], [-10.606, 2.292, 11.061], [-2.15, 0.748, 11.248], [-9.182, 0.769, 11.251], [-2.11, 3.774, 11.282], [-9.166, 3.802, 11.261], [-6.98, 2.32, 12.334], [-13.996, 2.299, 12.42], [-6.941, 5.318, 12.41], [-13.953, 5.352, 12.509], [-2.01, 5.321, 12.727], [-9.013, 5.332, 12.708], [-5.492, 3.778, 12.62], [-12.518, 3.794, 12.741], [-4.106, 5.349, 12.916], [-11.111, 5.383, 12.996], [-4.029, 2.285, 13.045], [-11.005, 2.354, 13.171], [-1.901, 3.744, 14.109], [-8.811, 3.743, 14.076], [-1.907, 0.752, 14.167], [-8.818, 0.763, 14.144], [-0.452, 2.284, 14.497], [-7.383, 2.303, 14.42], [-3.941, 0.718, 14.511], [-10.876, 0.716, 14.582], [-6.003, 0.743, 14.447], [-12.973, 0.795, 14.668], [-5.923, 3.775, 14.629], [-13.055, 3.827, 14.77], [-12.657, 9.418, 17.495], [-12.704, 6.387, 17.431], [-15.19, 5.144, 16.58], [-15.139, 8.208, 16.689], [-18.046, 5.284, 16.216], [-21.39, 5.311, 16.534], [-18.023, 8.329, 16.216], [-21.266, 8.3, 16.696], [-10.449, 4.975, 16.011], [-10.328, 8.042, 16.431], [-11.031, 10.998, 19.38], [-11.208, 7.951, 19.643], [-14.222, 5.017, 19.582], [-14.254, 8.045, 19.647], [-16.936, 6.546, 19.221], [-19.689, 4.906, 19.37], [-16.95, 9.61, 19.254], [-19.626, 7.936, 19.412], [-22.473, 6.505, 19.321], [-22.484, 9.471, 19.338], [-12.816, 9.802, 22.1], [-12.816, 6.77, 22.1], [-15.621, 4.95, 22.1], [-15.621, 7.983, 22.1], [-18.426, 6.163, 22.1], [-21.231, 4.344, 22.1], [-18.426, 9.196, 22.1], [-21.231, 7.376, 22.1], [-10.011, 5.557, 22.1], [-10.011, 8.589, 22.1], [-10.946, 10.004, 24.669], [-10.946, 6.972, 24.669], [-13.751, 5.153, 24.669], [-13.751, 8.185, 24.669], [-16.556, 6.366, 24.669], [-19.361, 4.546, 24.669], [-16.556, 9.398, 24.669], [-19.361, 7.578, 24.669], [-22.166, 5.759, 24.669], [-22.166, 8.791, 24.669]]}, "work_of_adhesion_is_capped": "The calculated work to part is larger than the metal's own work of cohesion, so the work of adhesion is the latter. The work to part is the interface's, and a margin of under about 0.1 J/m² doesn't settle which would break first.", "notes_on_the_results": {"warnings": ["The first layer's atoms have moved sideways against one another by 0.7 Å in rms, so that layer has turned or rearranged under the rest of the film, and the results are for that structure. In PET-MAD this placing takes 4.61 J/m² to part, against a median of 4.57 for all 16.", "By PET-MAD's energies of known phases, these two would react, by 0.43 eV an atom. This is their contact before any new phase has grown."]}, "run_times": ["search of a film's placings with PET-MAD (112 atoms): 105 s on 16 vCPUs (AMD EPYC).", "r²SCAN+rVV10 relaxation of a slab, 6 runs (40 to 112 atoms): 75 to 873 s each on 16 vCPUs (Intel Xeon)."]}